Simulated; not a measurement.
{"formula": "Sc8P3OS3", "space_group": "R-3m", "property": "plasma frequency and Fermi velocity", "method": {"name": "r²SCAN", "program": "The DFT code and BoltzTraP2 26.3.1", "known_error": "In our tests on 28 metals, its plasma frequencies missed the measured ones by 13% in the median and were mostly too high, most of all in the magnets Fe and FeSn, at 1.7 and 2.6 times the measured."}, "notes": ["BoltzTraP2 interpolated the bands from 580 irreducible k-points. The sums over the Fermi surface are at 300 K, without spin–orbit coupling. The plasma frequency is Drude's, unscreened. All electrons are taken to have one mean free path λ, which isn't calculated. Correlations that make electrons heavier are left out."], "structure": {"cell": {"a": 7.281, "c": 17.906}, "sites": [["Sc", "6c", 0, 0, 0.2471], ["Sc", "18h", 0.1547, 0.8453, 0.5755], ["P", "9d", 0.5, 0, 0.5], ["O", "3b", 0, 0, 0.5], ["S", "9e", 0.5, 0, 0]], "relaxed_in": "r²SCAN", "starting_structure": "a calculated one from the Alexandria database"}, "values": {"plasma_frequency_eV": 2.75, "rms_fermi_velocity_1e5_m_per_s": 3.66, "resistivity_times_mean_free_path_1e-16_ohm_m2": 26.5, "lowest_plasma_frequency_eV": 2.49, "highest_plasma_frequency_eV": 2.87, "resistivity_times_mean_free_path_along_best_axis_1e-16_ohm_m2": 24.4, "resistivity_times_mean_free_path_along_worst_axis_1e-16_ohm_m2": 32.3}, "ground_state": {"method": "r²SCAN", "program": "dft", "energy_above_hull_meV_per_atom": 100, "magnetic_order": "none"}, "notes_on_the_results": {"notes": ["The plasma frequency is 2.87 eV in the ab plane and 2.49 along c, with a root mean square of 2.75. On their own k-mesh, these sums have 0.39 states per eV and atom at the Fermi level.", "The resistivity times λ is 24.4 × 10⁻¹⁶ Ω m² in the ab plane and 32.3 along c, with a harmonic mean of 26.5."]}, "run_times": {"this_property": ["r²SCAN single point with band energies, 7 runs (15 atoms, 6×6×6 k-mesh): from 7 s (bands at 44 k-points) to 37 s (bands at 320 k-points) on 16 vCPUs, summing to 2.1 min.", "BoltzTraP2, band interpolation and Boltzmann transport, 4 runs (15 atoms, 7 bands): from 2 s (44 irreducible k-points) to 5 s (580 irreducible k-points) on 4 vCPUs (AMD EPYC), summing to 12 s.", "Together these used 34 vCPU-minutes."]}}